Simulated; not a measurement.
{"formula": "Pd7SbAs2", "space_group": "I4/mmm", "property": "Mössbauer parameters", "of": {"nucleus": "121Sb"}, "method": {"name": "r²SCAN", "program": "dft", "known_error": "In our tests its isomer shifts missed 16 measured ones by 0.5 mm/s on average, and its quadrupole couplings missed 83 measured ones of various elements, three of them Sb's, by 10% in the median."}, "notes": ["The parameters are for atoms at rest. Velocities are for the γ ray of 37.13 keV. The coupling is eQVzz, for the ground level's tabulated quadrupole moment Q of −543 mb (Stone, IAEA, INDC(NDS)-0833, 2021).", "The isomer shift is against InSb, from the density at the nucleus by a straight line that is fitted to the measured shifts of 16 sites. In our tests that line put InSb itself at +0.47 mm/s, and not at zero. How well it ranks similar crystals hasn't been tested.", "Spin–orbit coupling is left out, which can move the gradients at and beside Sb. In our tests it moved some heavy elements' by next to nothing, and Bi's in Bi₂Se₃ by over half."], "caution": "Some of these results are doubtful; see the notes after them.", "values": {"sites": {"Sb": {"isomer_shift_mm_per_s": 0.71, "quadrupole_coupling_mm_per_s": -0.62, "Vzz_1e21_V_per_m2": 1.41, "asymmetry": 0, "Vzz_axis": "along c"}}}, "structure": {"cell": {"a": 4.1, "c": 19.703}, "sites": [["Pd", "2a", 0, 0, 0], ["Pd", "4d", 0, 0.5, 0.25], ["Pd", "8g", 0, 0.5, 0.1011], ["Sb", "2b", 0, 0, 0.5], ["As", "4e", 0, 0, 0.1728]], "relaxed_in": "r²SCAN", "starting_structure": "a calculated one from the Alexandria database"}, "ground_state": {"method": "r²SCAN", "program": "dft", "energy_above_hull_meV_per_atom": 20, "magnetic_order": "none"}, "notes_on_the_results": {"notes": ["At Sb, a coarser mesh of k-points changes the quadrupole coupling by 0.07 mm/s.", "By Löwdin's projections, Sb's valence shell holds 1.62 s and 3.29 p electrons, of which the p orbital along the axis of Vzz holds 1.10 electrons, and the two across it 1.09 each on average. These counts move charge from anions to cations, so they compare only between sites with like neighbours, and to about 0.03 electron. In our tests an imbalance of under 0.2 electron followed the gradient poorly. In a few test crystals an s electron was worth about −19 mm/s of shift, and a p electron +1."]}, "run_times": {"this_property": ["r²SCAN single point with electric field gradients (10 atoms, 2,352 k-points): 15 s on 16 vCPUs (AMD EPYC).", "r²SCAN single point with electric field gradients (10 atoms, 1,152 k-points): 32 s on 4 vCPUs (AMD EPYC).", "r²SCAN single point (10 atoms, 576 k-points): 23 s on 4 vCPUs (AMD EPYC).", "Together these used 7.7 vCPU-minutes."]}}